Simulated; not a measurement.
{"formula": "MgPdGa", "space_group": "P-6m2", "property": "electric field gradients and quadrupole couplings", "method": {"name": "r²SCAN", "program": "our DFT code", "known_error": "In our tests on 74 crystals, 83 quadrupole couplings of various elements lay typically 10% from the measured ones, and within 25% four times in five, though small ones can be far off."}, "notes": ["The gradients are for atoms at rest. Vzz is the tensor's principal value of largest size. A coupling is the size of eQVzz/h, for the isotope's tabulated quadrupole moment Q (Stone, IAEA, INDC(NDS)-0833, 2021).", "The gradient at Pd is what is left of large parts that cancel. In our repeats of gradients over 0.3 × 10²¹ V/m² that passed our other checks, our DFT code's and VASP's sizes differed by over a quarter at 3 of 36 sites of Pd and 12 of 55 of Pt."], "caution": "Some of these results are doubtful; see the notes after them.", "structure": {"cell": {"a": 4.364, "c": 2.976}, "sites": [["Mg", "1a", 0, 0, 0], ["Pd", "1d", "1/3", "2/3", 0.5], ["Ga", "1f", "2/3", "1/3", 0.5]], "relaxed_in": "r²SCAN", "starting_structure": "a calculated one from the Alexandria database"}, "values": {"sites": {"Mg": {"Vzz_1e21_V_per_m2": 0.2, "asymmetry": 0.0, "isotope": "25Mg", "quadrupole_coupling_size_MHz": 0.967, "highest_NQR_line_MHz": 0.29}, "Pd": {"Vzz_1e21_V_per_m2": 1.59, "asymmetry": 0.0, "isotope": "105Pd", "quadrupole_coupling_size_MHz": 25.4, "highest_NQR_line_MHz": 7.63}, "Ga": {"Vzz_1e21_V_per_m2": 13.0, "asymmetry": 0.0, "Vzz_axis": "along c", "isotope": "69Ga", "quadrupole_coupling_size_MHz": 53.7, "highest_NQR_line_MHz": 26.9}}}, "ground_state": {"method": "r²SCAN", "program": "our DFT code", "energy_above_hull_meV_per_atom": 34, "magnetic_order": "none"}, "notes_on_the_results": {"notes": ["By Löwdin's projections, Ga's p orbital along the axis of Vzz holds 0.69 electrons, and the two across it 1.03 each on average. These counts move charge from anions to cations, so they compare only between sites with like neighbours, and to about 0.03 electron. In our tests such counts followed large changes of a gradient, but not always those of about 10%.", "At Mg and Pd, a coarser mesh of k-points may change the gradient by up to a quarter, or by 0.04 × 10²¹ V/m² where it is small.", "The remaining notes are on the crystal's structure and ground state.", "The crystal lies 34 meV per atom above another structure of this formula, one built by analogy with a form of LiPdGa, in space group Pnma."]}, "run_times": {"this_property": ["Our DFT code, r²SCAN single point with electric field gradients (3 atoms, 25,012 k-points): 23 s on 16 vCPUs (Intel Xeon).", "Our DFT code, r²SCAN single point with electric field gradients (3 atoms, 9,747 k-points): 32 s on 4 vCPUs (Intel Xeon).", "Our DFT code, r²SCAN single point (3 atoms, 4,950 k-points): 24 s on 4 vCPUs (Intel Xeon).", "Together these used 9.9 vCPU-minutes."]}}